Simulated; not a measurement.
{"formula": "Sr5As2P6", "space_group": "C2/m", "property": "lattice thermal conductivity", "of": {"temperature_K": 300}, "method": {"name": "the phonons' Boltzmann equation with three-phonon, four-phonon and isotope scattering, and wave-like tunnelling between branches, on forces from r²SCAN+rVV10", "program": "The DFT code, phono3py 4.13 and FourPhonon 1.3, with our own scripts for the force constants", "known_error": "In our test of r²SCAN near 300 K on 44 crystals that are bonded in three dimensions, it lay typically 13% above single crystals' measured values and 50% above polycrystals', and one in ten was off by a factor of 2."}, "notes": ["As and P are ordered here on sites with like surroundings, over which a real sample may mix them at random. The conductivity is the ordered model's. Scattering by disorder is left out, so the disordered alloy's may be several times lower, above all where it mixes unlike masses.", "The conductivity is a mean over directions, for the perfect lattice as it is at 0 K, whether or not that survives to this temperature.", "The force constants were fitted to the forces in 108 randomly displaced supercells, with Born charges found by perturbation theory with r²SCAN.", "The strongest bonds set the cubic forces' share, which says little of a loosely held atom.", "The carriers' medians are weighted by the heat that each mode carries, and that of the free path needn't be the product of the other two. These medians follow whichever modes still carry the heat, so more scattering can raise them.", "Branches are counted from the lowest at each wavevector.", "The phonons' mesh has 630 wavevectors, and a listed mode's share of the heat is that of all its equivalent wavevectors together. The modes nearest Γ also stand for the longer waves that the mesh misses, so their shares, and those of the lowest frequencies, depend on the mesh.", "Tunnelling between branches is in the conductivity, and is left out of the shares of the heat and of the medians.", "An element's sites are numbered in the order in which the structure lists them.", "Wavevectors q are in the reciprocal axes of the conventional cell. After ≡ comes the shortest equivalent one.", "The remaining notes are on the crystal's structure and ground state.", "The gap in r²SCAN+rVV10 is typically 20 to 30% too narrow, by our tests."], "values": {"conductivity_W_per_m_K": 3.1, "conductivity_by_axis_W_per_m_K": {"a": 2.9, "b": 3.1, "c": 3.2}, "principal_conductivities_W_per_m_K": [2.9, 3.1, 3.3], "isotopically_pure_conductivity_W_per_m_K": 3.1, "conductivity_in_100_nm_grains_W_per_m_K": 2.0, "conductivity_by_axis_within_one_100_nm_grain_W_per_m_K": {"a": 1.9, "b": 2.0, "c": 2.1}, "frequency_below_which_heat_is_carried_in_100_nm_grains_cm-1": {"50%": 57, "90%": 126}, "percent_of_heat_by_the_lowest_three_branches_in_100_nm_grains": 58, "lattice_thermal_diffusivity_mm2_per_s": 2.1, "isochoric_heat_capacity_MJ_per_m3_K": 1.45, "heat_carriers": {"median_free_path_nm": 44, "median_speed_km_per_s": 2.4, "median_lifetime_ps": 15, "percent_of_heat_capacity_that_carries_half_the_heat": 0.81}, "frequency_below_which_heat_is_carried_cm-1": {"50%": 43, "90%": 113}, "percent_of_heat_by_frequency_cm-1": {"0 to 20": 8, "20 to 40": 37, "40 to 60": 24, "60 to 80": 6, "80 to 100": 10, "100 to 120": 8, "120 to 140": 3, "over 140": 5}, "percent_of_heat_by_branch": {"1": 33, "2": 19, "3": 19, "4": 1, "5": 2, "6": 2, "7 to 39": 23}, "modes_that_carry_the_most_heat": [{"branch": 3, "at": "q = (0, 0, 1/7)", "equivalent_wavevectors": 2, "frequency_cm-1": 31, "speed_km_per_s": 4.7, "lifetime_ps": 59, "percent_of_heat": 3.5}, {"branch": 1, "at": "q = (0, 1/5, 1/7)", "equivalent_wavevectors": 4, "frequency_cm-1": 22, "speed_km_per_s": 2.7, "lifetime_ps": 91, "percent_of_heat": 2.7}, {"branch": 3, "at": "q = (1/9, 0, 0)", "equivalent_wavevectors": 2, "frequency_cm-1": 26, "speed_km_per_s": 4.8, "lifetime_ps": 54, "percent_of_heat": 2.7}, {"branch": 1, "at": "q = (1/9, 1/5, 0)", "equivalent_wavevectors": 4, "frequency_cm-1": 20, "speed_km_per_s": 2.6, "lifetime_ps": 95, "percent_of_heat": 2.6}, {"branch": 3, "at": "q = (0, 1/5, 0)", "equivalent_wavevectors": 2, "frequency_cm-1": 27, "speed_km_per_s": 5.0, "lifetime_ps": 42, "percent_of_heat": 2.4}, {"branch": 1, "at": "q = (0, 1/5, 0)", "equivalent_wavevectors": 2, "frequency_cm-1": 13, "speed_km_per_s": 2.4, "lifetime_ps": 150, "percent_of_heat": 1.9}, {"branch": 2, "at": "q = (1/9, 0, −1/7)", "equivalent_wavevectors": 2, "frequency_cm-1": 19, "speed_km_per_s": 2.8, "lifetime_ps": 91, "percent_of_heat": 1.8}, {"branch": 1, "at": "q = (1/9, 0, −1/7)", "equivalent_wavevectors": 2, "frequency_cm-1": 16, "speed_km_per_s": 2.3, "lifetime_ps": 130, "percent_of_heat": 1.7}], "heat_capacity_weighted_anharmonic_linewidth_percent_of_frequency": 1.3, "cubic_forces_at_classical_thermal_displacements_percent_of_harmonic": 18, "four_phonon_percent_of_heat_carrying_phonons_scattering": 9, "tunnelling_percent_of_conductivity": 4}, "structure": {"cell": {"a": 7.299, "b": 12.474, "c": 7.862, "beta": 107.91}, "sites": [["Sr", "2a", 0, 0, 0], ["Sr", "4g", 0, 0.3209, 0], ["Sr", "4h", 0, 0.1686, 0.5], ["As", "4i", 0.2811, 0, 0.7417], ["P", "4i", 0.4426, 0, 0.3401], ["P", "8j", 0.225, 0.3533, 0.7351]], "relaxed_in": "r²SCAN+rVV10", "starting_structure": "a calculated one, made by putting other elements into a structure from the Materials Project or the Crystallography Open Database and relaxing it with the learned potential PET-OMat"}, "ground_state": {"method": "r²SCAN+rVV10", "program": "dft", "energy_above_hull_meV_per_atom": 12, "magnetic_order": "none"}, "notes_on_the_results": {"notes": ["The direction of the lowest principal value lies 15° from a.", "The conductivity would be 11% higher without four-phonon scattering, and unchanged in the relaxation-time approximation.", "Our own correction for the longest sound waves, which phono3py's mesh samples poorly, gives 13% of the conductivity.", "The grains' walls are taken to scatter every phonon. The conductivity in grains includes 0.13 W/(m K) of tunnelling, which was calculated again with the walls' scattering added to the modes' widths. The values by axis within one grain include tunnelling.", "Tunnelling isn't calculated again for the mean values without four-phonon scattering and with one isotope of each element, but is held at 0.13 W/(m K).", "By the fitted force constants, the lowest optical mode at Γ is 66 cm⁻¹, with 94% of its kinetic energy on Sr (78% on Sr1 and 11% on Sr2); and the lowest mode of the waves that double the cell, at the zone-boundary point q = (1, 0, 0) ≡ (0, 1, 0), is 51 cm⁻¹, with 63% of its kinetic energy on Sr (44% on Sr1 and 11% on Sr2), 22% on As and 14% on P. A mode can be low because its atoms are heavy, so these shares needn't show which atom is held most loosely.", "A separate calculation of its harmonic spectrum, by frozen waves, found no imaginary mode at its own wavevectors."]}, "run_times": {"this_property": ["Drawing of randomly displaced supercells: 1 s on 4 vCPUs (AMD EPYC).", "r²SCAN+rVV10 single point, 112 runs: from 9 s (39 atoms, 2×2×2 k-mesh) to 29 s (65 atoms, 12 k-points) on 16 vCPUs (AMD EPYC), summing to 26 min.", "r²SCAN DFPT permittivity and Born charges with their ground state (13 atoms, 84 k-points, further k-points of its own for the field's response): 56 s on 16 vCPUs (AMD EPYC).", "phono3py and FourPhonon, phonon Boltzmann transport with three-phonon scattering and randomly sampled four-phonon processes, after a fit of force constants to given forces (13 atoms, 630 three-phonon q-points): 7.3 min on 16 vCPUs (AMD EPYC).", "Together these used 9.0 vCPU-hours."]}}